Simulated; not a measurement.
{"formula": "YIr2", "space_group": "P6_3/mmc", "property": "orbital make-up of the electronic states", "method": {"name": "r²SCAN, with Löwdin's projections of the states", "program": "our DFT code", "known_error": "In our tests on 61 crystals, our DFT code and VASP agreed within 0.05 eV on a centre and 1 point on a share nine times in ten, but another choice of orbitals often changes a share by 10 to 60% of itself, and typically moves a centre by 0.1 eV, or by 0.3 for an early metal's d and 0.7 for a metal's p."}, "notes": ["Our DFT code projects the states on free atoms' orbitals, made orthogonal by Löwdin's method, and our own script averages over energy, so counts and shares are approximate.", "A shell's centre is the mean energy of the middle 80% of its filled states, over all its element's atoms, and its marks are the means around their 10% and 90% points. Its count includes its share of the bonds, so a formally empty shell has one too.", "Energies are from the Fermi level, and states are counted down to −12 eV, or −17 for Y 4d. A shell may have gaps between its marks, so its centre is a mean and needn't be a level. Weight in a distant band can pull a mark far out, and the centre too.", "Densities of states are of both spins, and are converged to about 5%, except beside narrow peaks and in dips. Those at the Fermi level are averaged over about 0.1 eV, so beside a steep edge they take in its tail.", "The rest of the states lies in shells that aren't named, such as most elements' outer s, or in no orbital, as between the atoms. Most metals' empty p shells aren't projected on, so their neighbours' counts and shares take in part of that weight.", "The d shell of Y is wide enough to take in part of the neighbours' states, so its weight in the filled states and at the Fermi level can be too high.", "These states are calculated without spin–orbit coupling, which would split Ir 5d."], "structure": {"cell": {"a": 5.332, "c": 8.679}, "sites": [["Y", "4f", "1/3", "2/3", 0.0677], ["Ir", "2a", 0, 0, 0], ["Ir", "6h", 0.8302, 0.6604, 0.25]], "relaxed_in": "r²SCAN", "starting_structure": "a calculated one from the Alexandria database"}, "values": {"filled_shells": {"Y 4d": {"electrons_per_atom": 2.1, "centre_eV": -3.03, "lower_mark_eV": -5.7, "upper_mark_eV": -0.6}, "Ir 5d": {"electrons_per_atom": 7.9, "centre_eV": -3.27, "lower_mark_eV": -5.5, "upper_mark_eV": -0.9}}, "states_at_the_fermi_level_per_eV_per_atom": 0.23, "mean_states_per_eV_per_atom_in_ranges_from_the_fermi_level": {"−1.5 to 0 eV": 0.89, "−0.3 to 0 eV": 0.41, "0 to 0.3 eV": 0.35, "0 to 1.5 eV": 0.69}, "shares_at_the_fermi_level_percent": {"Ir 5d": 56, "Y 4d": 30, "the rest": 14}, "states_at_the_fermi_level_per_eV_per_atom_of_its_element": {"Y 4d": 0.2, "Ir 5d": 0.19}}, "ground_state": {"method": "r²SCAN", "program": "our DFT code", "energy_above_hull_meV_per_atom": 0, "magnetic_order": "none"}, "notes_on_the_results": {"notes": ["Within 1.5 eV of the Fermi level the density of states, per eV and atom and averaged over about 0.1 eV, is highest (1.22) at +0.60 eV. It stays above half of that from +0.28 to +0.78 eV. Within 1.5 eV of the Fermi level it is lowest (0.21) at +0.05 eV."]}, "run_times": {"this_property": ["Our DFT code, r²SCAN single point with density of states (12 atoms, 256 k-points, 1,568-point k-mesh for the density of states): 23 s on 16 vCPUs (Intel Xeon)."]}}